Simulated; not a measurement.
{"formula": "CeMn2UO8", "space_group": "I-4", "property": "electric field gradients and quadrupole couplings", "method": {"name": "r²SCAN+U (U = 1 eV on Ce, 1.7 eV on Mn and 1 eV on uranium)", "program": "dft", "known_error": "In our tests on 74 crystals, none a known magnet or with a U, 83 quadrupole couplings lay typically 10% from the measured ones, but small ones can be far off, and in four salts with nearly degenerate d orbitals Fe's Mössbauer splittings were mostly 1.6 to 3 times too large."}, "notes": ["The gradients are for atoms at rest. Vzz is the tensor's principal value of largest size. A coupling is the size of eQVzz/h, for the isotope's tabulated quadrupole moment Q (Stone, IAEA, INDC(NDS)-0833, 2021). A site's number counts its element's sites in the structure's order.", "Spin–orbit coupling is left out, which can move the gradients at and beside Ce and U. In our tests it moved some heavy elements' by next to nothing, and Bi's in Bi₂Se₃ by over half.", "The gradients are those of the magnetic state, whose order, uneven filling of the orbitals or slight distortion can give a site a gradient or an asymmetry that the structure's symmetry forbids. Where it makes a site's atoms differ, the largest is given. An NQR line leaves out the hyperfine field of that order, which would split it.", "The remaining notes are on the crystal's structure and ground state.", "In our tests on oxides, the gap in r²SCAN with a U missed measured ones by 0.5 eV on average, and was about as often too wide as too narrow.", "r²SCAN+U can choose the wrong magnetic order, or give one to a crystal that really has none."], "caution": "The crystal's structure or ground state is in some doubt; see the notes after the results.", "structure": {"cell": {"a": 5.205, "c": 10.812}, "sites": [["Ce", "2a", 0, 0, 0], ["Mn", "2b", 0, 0, 0.5], ["Mn", "2c", 0, 0.5, 0.25], ["U", "2d", 0, 0.5, 0.75], ["O", "8g", 0.1648, 0.2837, 0.5743], ["O", "8g", 0.1864, 0.7821, 0.1869]], "relaxed_in": "r²SCAN+U (U = 1 eV on Ce, 1.7 eV on Mn and 1 eV on uranium)", "starting_structure": "a calculated one from the Alexandria database"}, "values": {"sites": {"Ce": {"Vzz_1e21_V_per_m2": null}, "Mn1": {"Vzz_1e21_V_per_m2": -1.22, "asymmetry": 0.0, "Vzz_axis": "along c", "isotope": "55Mn", "quadrupole_coupling_size_MHz": 9.75, "highest_NQR_line_MHz": 2.93}, "Mn2": {"Vzz_1e21_V_per_m2": 1.96, "asymmetry": 0.0, "Vzz_axis": "along c", "isotope": "55Mn", "quadrupole_coupling_size_MHz": 15.7, "highest_NQR_line_MHz": 4.7}, "U": {"Vzz_1e21_V_per_m2": null}, "O1": {"Vzz_1e21_V_per_m2": 4.69, "asymmetry": 0.65, "isotope": "17O", "quadrupole_coupling_size_MHz": 2.9, "highest_NQR_line_MHz": 0.814}, "O2": {"Vzz_1e21_V_per_m2": 3.88, "asymmetry": 0.76, "isotope": "17O", "quadrupole_coupling_size_MHz": 2.4, "highest_NQR_line_MHz": 0.661}}}, "ground_state": {"method": "r²SCAN+U", "program": "dft", "energy_above_hull_meV_per_atom": 155, "magnetic_order": "ferromagnetic"}, "notes_on_the_results": {"notes": ["In 10²¹ V/m², Vzz comes out as +13.0 (asymmetry 0.00) at Ce and +21.3 (asymmetry 0.00) at U. That isn't given as a value, since the f shell may be partly filled, and this calculation can't be relied on for which of its orbitals are filled.", "By Löwdin's projections, Mn1's d orbitals hold 5.03 electrons, and dxy + dx²−y² − (dxz + dyz)/2 − dz² is −0.39, with z along the axis of Vzz; Mn2's d orbitals hold 5.02 electrons, and dxy + dx²−y² − (dxz + dyz)/2 − dz² is −0.36, with z along the axis of Vzz. These counts move charge from anions to cations, so they compare only between sites with like neighbours, and to about 0.03 electron. A positive imbalance makes Vzz more positive, but uneven p orbitals, which aren't counted, often outweigh it.", "The remaining notes are on the crystal's structure and ground state.", "The electrons with a U may settle in several states, and this is the lowest that a search found in this cell."]}, "run_times": {"this_property": ["r²SCAN+U single point with electric field gradients (12 atoms, 256 k-points, spin-polarised): 4.1 min on 4 vCPUs (Intel Xeon).", "r²SCAN+U single point (12 atoms, 256 k-points, spin-polarised): 3.7 min on 4 vCPUs (Intel Xeon).", "Together these used 31 vCPU-minutes."]}}